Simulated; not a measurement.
{"formula": "Ti6Pt5Zn", "space_group": "C2/m", "property": "plasma frequency and Fermi velocity", "method": {"name": "r²SCAN", "program": "The DFT code and BoltzTraP2 26.3.1", "known_error": "In our tests on 28 metals, its plasma frequencies missed the measured ones by 13% in the median and were mostly too high, most of all in the magnets Fe and FeSn, at 1.7 and 2.6 times the measured."}, "notes": ["BoltzTraP2 interpolated the bands from 10226 irreducible k-points. The sums over the Fermi surface are at 300 K, without spin–orbit coupling. The plasma frequency is Drude's, unscreened. All electrons are taken to have one mean free path λ, which isn't calculated. Correlations that make electrons heavier are left out.", "These are the figures of the magnetic order that is given, and can change much with that order.", "The remaining notes are on the crystal's structure and ground state.", "r²SCAN can give a metal moments that are too large, or that the real one lacks, and can choose the wrong order."], "structure": {"cell": {"a": 13.692, "b": 5.615, "c": 4.798, "beta": 91.35}, "sites": [["Ti", "4g", 0, 0.2482, 0], ["Ti", "8j", 0.1687, 0.2493, 0.6664], ["Pt", "2c", 0, 0, 0.5], ["Pt", "4i", 0.1648, 0, 0.168], ["Pt", "4i", 0.3364, 0, 0.8371], ["Zn", "2d", 0, 0.5, 0.5]], "relaxed_in": "r²SCAN", "starting_structure": "a calculated one from the Alexandria database"}, "values": {"plasma_frequency_eV": 3.32, "rms_fermi_velocity_1e5_m_per_s": 3.17, "resistivity_times_mean_free_path_1e-16_ohm_m2": 15.4, "lowest_plasma_frequency_eV": 2.87, "highest_plasma_frequency_eV": 3.73, "resistivity_times_mean_free_path_along_best_axis_1e-16_ohm_m2": 13.0, "resistivity_times_mean_free_path_along_worst_axis_1e-16_ohm_m2": 20.1}, "ground_state": {"method": "r²SCAN", "program": "dft", "energy_above_hull_meV_per_atom": 36, "magnetic_order": "antiferromagnetic"}, "notes_on_the_results": {"notes": ["The plasma frequency is 3.73 eV at 31° from the normal to the ab plane, 3.32 along b and 2.87 at 12° from [10−1], with a root mean square of 3.32. On their own k-mesh, these sums have 0.65 states per eV and atom at the Fermi level.", "The resistivity times λ is 13.0 × 10⁻¹⁶ Ω m² at 31° from the normal to the ab plane, 14.7 along b and 20.1 at 12° from [10−1], with a harmonic mean of 15.4."]}, "run_times": {"this_property": ["r²SCAN single point with band energies, 54 runs (24 atoms, 288 k-points, spin-polarised): from 66 s (bands at 64 k-points) to 7.6 min (bands at 326 k-points) on 16 vCPUs, summing to 2.8 h.", "BoltzTraP2, band interpolation and Boltzmann transport, 4 runs (24 atoms, 30 bands): from 5 s (448 irreducible k-points) to 13 s (1,214 irreducible k-points) on 4 vCPUs (AMD EPYC), summing to 31 s.", "BoltzTraP2, band interpolation and Boltzmann transport, 2 runs (24 atoms, 30 bands): 49 s (3,588 irreducible k-points) and 5.7 min (10,226 irreducible k-points) on 32 vCPUs (AMD EPYC).", "Together these used 48 vCPU-hours."]}}